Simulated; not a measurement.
{"formula": "BaAlNbO5", "space_group": "C2/c", "property": "point defect", "of": {"defect": "interstitial O"}, "method": {"name": "HSE06 supercell at one k-point, with the atoms held where r²SCAN left them after a search in PBEsol, and corrected for its size", "program": "VASP 6.6.1, with our DFT code for the band gap and the permittivities, and pydefect 0.10.1 for the correction"}, "notes": ["Charges from +2 to −2 were calculated, in a supercell of 80 atoms whose images lie 10.6 Å apart. There, at one mean-value k-point, away from Γ, VASP relaxed 16 defect structures with PBEsol, and then, with r²SCAN, the best at each charge that the defect held. A relaxation stops, often at its first step in the second functional, once it is predicted to gain under 4 meV more in the first or 8 meV in the second, and that gain is counted. One that runs out of steps may have up to 50 meV left. The size correction (after Kumagai and Oba) uses a static permittivity of 13 to 146 by axis.", "Each charge's spin was chosen at a k-point that splits degenerate levels, and in PBEsol unless another came close there, so a higher one may be the true one. Only its likeliest places were calculated, so a lower one may have been missed. Only the nearest neighbours are listed, so longer bonds may be left out.", "The remaining notes are on the crystal's structure and ground state.", "In a wide-gap oxide of Ti, V, Nb, Ta, Mo or W, the gap in r²SCAN is typically 0 to 15% below the measured edge of absorption, by our tests."], "caution": "Some of these results are doubtful; see the notes after them.", "structure": {"cell": {"a": 7.042, "b": 9.358, "c": 7.524, "beta": 114.39}, "sites": [["Ba", "4e", 0, 0.3321, 0.25], ["Al", "4e", 0, 0.6898, 0.25], ["Nb", "4a", 0, 0, 0], ["O", "4e", 0, 0.0556, 0.25], ["O", "8f", 0.0856, 0.1989, 0.605], ["O", "8f", 0.204, 0.4281, 0.8987]], "relaxed_in": "r²SCAN", "starting_structure": "a guess, made by putting other elements into a known structure and scaling its cell"}, "values": {"host_band_gap_eV": 4.48, "stable_charges": [2, 1, 0, -2], "transition_levels": [{"charges": "+2/+1", "above_valence_band_eV": 1.04, "below_conduction_band_eV": 3.44}, {"charges": "+1/0", "above_valence_band_eV": 1.21, "below_conduction_band_eV": 3.27}, {"charges": "0/-2", "above_valence_band_eV": 2.87, "below_conduction_band_eV": 1.61}]}, "ground_state": {"method": "r²SCAN", "program": "our DFT code", "energy_above_hull_meV_per_atom": 56, "magnetic_order": "none"}, "notes_on_the_results": {"notes": ["VASP then ran HSE06 on five of the defect's structures and on the perfect cell, with the atoms held. Those are the states that were stable in r²SCAN or might become so, and the hybrid hasn't tested any other charge. The valence-band top is the perfect cell's highest level, moved by r²SCAN's step from its k-point to the true top, and the gap of 4.5 eV is HSE06's by our DFT code.", "As the Fermi level rises through the gap, the defect's charge goes from +2 to +1, then 0, then −2. (+2/+1) lies 1.04 eV above the valence-band top and 3.44 eV below the conduction-band bottom. (+1/0) lies 1.21 eV above the valence-band top and 3.27 eV below the conduction-band bottom. (0/−2) lies 2.87 eV above the valence-band top and 1.61 eV below the conduction-band bottom. It takes more than one electron at once (negative U), and there the charge −1 lies 0.18 eV higher.", "Counting from the valence-band top, the study from r²SCAN's energies, in the same gap, has (+2/+1) at 0.82 eV; (+1/0) at 1.20 eV; (0/−2) at 2.73 eV.", "At a charge of −2, it has 1 Al at 1.97 Å, 2 Nb at 2.09 Å, 3 O at 2.28 to 2.41 Å and 1 Ba at 2.74 Å, and 2 O atoms have moved 0.6 to 0.7 Å away from it. At a charge of 0, it has 1 O at 1.51 Å. At a charge of +1, with one unpaired electron and 86% of the atoms' spin on two O, it has 1 O at 1.34 Å, and one O atom has moved 0.7 Å away from it. At a charge of +2, it has 2 O at 1.44 to 1.49 Å.", "At a charge of +1, HSE06 leaves a force of 1.3 eV/Å, net of any in the perfect cell, on an atom, so that state might gain up to some tenths of an eV by relaxing.", "The charge +1 is stable by only 0.08 eV, which is within this method's error, so it may not be stable at all. In the study in r²SCAN, the last hole at a charge of +2 is bound hardly more deeply, if at all, than one that traps itself in the perfect crystal, which gains 0.91 eV with its self-interaction avoided. So it may belong or pass to the host, and that charge may not be stable. In such a compound of Nb, HSE06's gap may be too wide as well as too narrow, and the levels' depths err with it."], "on_the_method": {"known_error": "This sort of defect wasn't checked systematically, but donors' levels deeper than 0.1 eV were 0.3 eV from measured ones on average, and anion vacancies' 0.5 eV."}}, "run_times": {"this_property": ["Our DFT code, r²SCAN single point (16 atoms, 45 k-points): 12 s on 4 vCPUs (Intel Xeon).", "Our DFT code, HSE06 single point with band energies (16 atoms, 24 k-points, bands at 5 k-points): 64 s on 16 vCPUs (Intel Xeon).", "Our DFT code, r²SCAN single point with band energies (16 atoms, 84 k-points, bands at 4 k-points): 24 s on 4 vCPUs (Intel Xeon).", "Our DFT code, r²SCAN DFPT Γ-point phonons, permittivity and Born charges with their ground state (16 atoms, 45 k-points, further k-points of its own for the field's response): 67 s on 16 vCPUs (Intel Xeon).", "Our DFT code, r²SCAN DFPT Γ-point phonons with their ground state (16 atoms, 160 k-points): 63 s on 16 vCPUs (Intel Xeon).", "pydefect, finite-size charge corrections, 20 runs: 2 to 4 s each on 4 vCPUs, summing to 63 s.", "Its runs, timed or not, include those on the perfect crystal, and the semilocal search for the defect's structures."]}}